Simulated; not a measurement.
{"formula": "CaNbN2", "space_group": "R-3m", "property": "electric field gradients and quadrupole couplings", "method": {"name": "r²SCAN", "program": "dft", "known_error": "In our tests on 74 crystals, 83 quadrupole couplings of various elements lay typically 10% from the measured ones, and within 25% four times in five, though small ones can be far off."}, "notes": ["The gradients are for atoms at rest. Vzz is the tensor's principal value of largest size. A coupling is the size of eQVzz/h, for the isotope's tabulated quadrupole moment Q (Stone, IAEA, INDC(NDS)-0833, 2021)."], "caution": "Some of these results are doubtful; see the notes after them.", "values": {"sites": {"Ca": {"Vzz_1e21_V_per_m2": -2.75, "asymmetry": 0.0, "isotope": "43Ca", "quadrupole_coupling_size_MHz": 2.71, "highest_NQR_line_MHz": 0.581}, "Nb": {"Vzz_1e21_V_per_m2": -2.63, "asymmetry": 0.0, "Vzz_axis": "along c", "isotope": "93Nb", "quadrupole_coupling_size_MHz": 20.4, "highest_NQR_line_MHz": 3.4}, "N": {"Vzz_1e21_V_per_m2": -0.63, "asymmetry": 0.0, "isotope": "14N", "quadrupole_coupling_size_MHz": 0.309, "highest_NQR_line_MHz": 0.232}}}, "structure": {"cell": {"a": 3.173, "c": 16.65}, "sites": [["Ca", "3a", 0, 0, 0], ["Nb", "3b", 0, 0, 0.5], ["N", "6c", 0, 0, 0.2382]], "relaxed_in": "r²SCAN", "starting_structure": "a calculated one, made by putting other elements into a structure from the Materials Project or the Crystallography Open Database and relaxing it with the learned potential PET-OMat"}, "ground_state": {"method": "r²SCAN", "program": "dft", "energy_above_hull_meV_per_atom": 19, "magnetic_order": "none"}, "notes_on_the_results": {"notes": ["By Löwdin's projections, Nb's d orbitals hold 3.59 electrons, and dxy + dx²−y² − (dxz + dyz)/2 − dz² is −0.15, with z along the axis of Vzz. These counts move charge from anions to cations, so they compare only between sites with like neighbours, and to about 0.03 electron. A positive imbalance makes Vzz more positive, but uneven p orbitals, which aren't counted, often outweigh it.", "At Ca and N, a coarser mesh of k-points may change the gradient by up to a quarter, or by 0.04 × 10²¹ V/m² where it is small."]}, "run_times": {"this_property": ["r²SCAN single point with electric field gradients (4 atoms, 23,328 k-points): 13 s on 16 vCPUs (AMD EPYC).", "r²SCAN single point with electric field gradients (4 atoms, 8,788 k-points): 20 s on 4 vCPUs (AMD EPYC).", "r²SCAN single point (4 atoms, 4,624 k-points): 15 s on 4 vCPUs (AMD EPYC).", "Together these used 5.8 vCPU-minutes."]}}